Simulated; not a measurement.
{"formula": "Zn2FeTeO6", "space_group": "P1", "property": "effective masses", "method": {"name": "r²SCAN+U without spin–orbit coupling or phonons, as the bare bands' conductivity masses, averaged over each edge's carriers at 300 K", "program": "The DFT code and BoltzTraP2 26.3.1"}, "notes": ["A carrier's mass is the harmonic mean over directions.", "The distance to the next band is the least at one k-point, among the states within 0.1 eV of the edge.", "The moments are held in their order, which a real crystal may have lost at 300 K. Another order, even of nearly the same energy, can halve or double a heavy mass.", "Values are capped at 50 mₑ. A heavier mass is only rough, and the interpolation's noise can make it far too light.", "These masses can depend strongly on the U, and with the same U two codes differed by a quarter in one of our tests. Real carriers in such a crystal may hop as small polarons, which are left out.", "The remaining notes are on the crystal's structure and ground state.", "In our tests on oxides, the gap in r²SCAN with a U missed measured ones by 0.5 eV on average, and was about as often too wide as too narrow.", "r²SCAN+U can choose the wrong magnetic order, or give one to a crystal that really has none."], "caution": "Some of these results are doubtful; see the notes after them.", "values": {"electron_mass_mₑ": 0.3, "electron_masses_by_direction_mₑ": {"at 26° from [011]": 0.29, "at 12° from [11−1]": 0.3, "at 21° from [101]": 0.31}, "electron_density_of_states_mass_mₑ": 0.3, "effective_density_of_conduction_states_at_300_K_per_cm3": 4e+18, "distance_to_the_next_conduction_band_of_its_spin_eV": 1.66, "hole_mass_mₑ": 23, "hole_masses_by_direction_mₑ": {"at 3° from [110]": 8.8, "at 3° from [011]": "over 50", "at 4° from [101]": "over 50"}, "hole_density_of_states_mass_mₑ": 14, "effective_density_of_valence_states_at_300_K_per_cm3": 1.4e+21, "distance_to_the_next_valence_band_of_its_spin_eV": 1.09}, "structure": {"cell": {"a": 5.176, "b": 5.209, "c": 5.504, "alpha": 117.28, "beta": 91.23, "gamma": 119.25}, "sites": [["Zn", "1a", 0, 0, 0], ["Zn", "1a", 0.498, 0.9898, 0.4846], ["Fe", "1a", 0.2803, 0.5524, 0.8333], ["Te", "1a", 0.7881, 0.5673, 0.3566], ["O", "1a", 0.0412, 0.4496, 0.1406], ["O", "1a", 0.1621, 0.0302, 0.6164], ["O", "1a", 0.4153, 0.0996, 0.1469], ["O", "1a", 0.5868, 0.7402, 0.6212], ["O", "1a", 0.6809, 0.7222, 0.135], ["O", "1a", 0.8859, 0.451, 0.6206]], "relaxed_in": "r²SCAN+U (U = 2.5 eV on Fe)", "starting_structure": "a calculated one from the Alexandria database"}, "ground_state": {"method": "r²SCAN+U", "program": "dft", "energy_above_hull_meV_per_atom": 61, "magnetic_order": "antiferromagnetic"}, "notes_on_the_results": {"notes": ["Holes: 8.83 mₑ at 3° from [110], 89 at 3° from [011] and 270 at 4° from [101], with a harmonic mean of 23.4. Their density-of-states mass, with all bands and valleys, is 14.4 mₑ. At the edge's own wavevector, the next band of its spin lies 1.15 eV lower. Among the states within 0.1 eV of the edge, that vertical distance falls to about 1.09 eV.", "The magnetic cell is twice as large as the crystal's primitive cell. That folds the bands, so the next band can be the same one, brought from another wavevector."], "on_the_method": {"known_error": "We have no test on magnets or on bands as narrow as its holes', whose masses depend strongly on the functional and the U, and whose real carriers often hop as small polarons."}}, "run_times": {"this_property": ["r²SCAN+U single point with band energies, 5 runs (20 atoms, 196 k-points, spin-polarised): from 51 s (bands at 122 k-points) to 1.7 min (bands at 320 k-points) on 16 vCPUs (AMD EPYC), summing to 6.3 min.", "BoltzTraP2, band interpolation and Boltzmann transport (20 atoms, 4 bands, 372 irreducible k-points): 8 s on 4 vCPUs (AMD EPYC).", "Together these used 1.7 vCPU-hours."]}}